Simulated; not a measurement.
{"formula": "Na3(HSO4)(SO4)", "space_group": "P2_1/c", "property": "surface energy and band edges", "of": {"face": "(0 0 1)", "termination": "O, with Na (out of NaO) at 0.12 Å, O (out of NaO) at 0.52 Å and SO at 1.23 Å beneath it as cut"}, "method": {"name": "r²SCAN on a slab, with HSE06 for the band edges that are marked so", "program": "dft", "known_error": "In our tests on ten faces, ionisation energies were on average 0.4 eV off in HSE06 and 0.8 in r²SCAN, and up to 1.1 and 1.7 too low (MgO), and seven faces' affinities 0.3 and 0.4 eV off on average, and up to 0.9 and 1.2; the surface energy is untested."}, "notes": ["The cut isn't flat, but goes round some atoms.", "The cut breaks 19.2 Na–O (2.34 to 2.86 Å) bonds per nm², for the two new faces together.", "The slab is bare and stoichiometric. A learned potential (PET-OMat) chose its cut and starting positions, from which r²SCAN relaxed it, with its middle held. A reconstruction may have been missed.", "The remaining notes are on the crystal's structure and ground state.", "The gap in r²SCAN is typically 20 to 30% too narrow, by our tests."], "caution": "Some of these results are doubtful; see the notes after them.", "structure": {"cell": {"a": 8.673, "b": 9.616, "c": 9.081, "beta": 108.7}, "sites": [["Na", "2a", 0, 0, 0], ["Na", "2d", 0.5, 0, 0.5], ["Na", "4e", 0.1129, 0.1556, 0.3715], ["Na", "4e", 0.2354, 0.0029, 0.7734], ["H", "4e", 0.3993, 0.7326, 0.3817], ["S", "4e", 0.1351, 0.679, 0.9043], ["S", "4e", 0.3593, 0.1922, 0.1424], ["O", "4e", 0.0361, 0.5923, 0.7734], ["O", "4e", 0.09, 0.673, 0.3733], ["O", "4e", 0.1125, 0.6326, 0.05], ["O", "4e", 0.2441, 0.1254, 0.006], ["O", "4e", 0.3108, 0.6626, 0.9187], ["O", "4e", 0.3402, 0.1426, 0.2869], ["O", "4e", 0.3474, 0.1555, 0.6268], ["O", "4e", 0.4668, 0.6496, 0.3534]], "relaxed_in": "r²SCAN", "starting_structure": "a measured one from the Crystallography Open Database", "slab": {"atoms": 168, "thickness_A": 25.8, "surface_cell": {"a": 8.67, "b": 9.62, "gamma": 90.0}}}, "values": {"surface_energy_J_per_m2": 0.37, "ionisation_energy_eV": 6.57, "electron_affinity_eV": 0.55, "ionisation_energy_hse06_eV": 7.46, "electron_affinity_hse06_eV": 0.28, "tensile_surface_stress_averaged_over_directions_N_per_m": 0.1, "outer_atoms_move_out_from_slab_middle_A": {"O": -0.01}}, "ground_state": {"method": "r²SCAN", "program": "dft", "energy_above_hull_meV_per_atom": 0, "magnetic_order": "none"}, "notes_on_the_results": {"notes": ["Relaxing moves Na atoms by up to 1.9 Å, so the values are of a face that has rearranged, and may no longer end as it was cut.", "The gap is wider than any in our tests, so the band edges may be off by more than in those."]}, "run_times": {"this_property": ["The learned potential PET-OMat, first guess at the structure, which DFT may not use (56 atoms): 16 s on 4 vCPUs (AMD EPYC).", "The learned potential PET-OMat, screening and relaxations of candidate slabs, 4 runs: from 6.8 min (at most 128 atoms, 1 face) to 14 min (at most 128 atoms, 8 faces) on 16 vCPUs, summing to 43 min.", "r²SCAN relaxation in a fixed cell, 9 runs (4 k-points, cell with vacuum): from 96 s (112 atoms, 8 steps) to 4.8 min (168 atoms, 12 steps) on 16 vCPUs (Intel Xeon), summing to 26 min.", "r²SCAN single point, 19 runs: from 13 s (56 atoms, 24 k-points) to 3.4 min (168 atoms, 9 k-points, cell with vacuum) on 16 vCPUs (Intel Xeon), summing to 30 min.", "r²SCAN single point with band energies, 5 runs: from 11 s (56 atoms, 12 k-points, bands at 1 k-point) to 11 min (168 atoms, 9 k-points, bands at 17 k-points, cell with vacuum) on 16 vCPUs, summing to 27 min.", "r²SCAN single point with band energies (56 atoms, 8 k-points, bands at 1 k-point): 33 s on 4 vCPUs (Intel Xeon).", "HSE06 single point (56 atoms, 8 k-points): 44 s on 32 vCPUs (Intel Xeon).", "HSE06 single point, 3 runs (112 atoms, 4 k-points, cell with vacuum): 3.1 to 4.3 min each on 16 vCPUs (Intel Xeon), summing to 11 min.", "Together these used 37 vCPU-hours.", "These runs were for 5 cuts of its faces together."]}}